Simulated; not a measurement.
{"formula": "MgO2", "space_group": "Pa-3", "property": "lattice thermal conductivity", "of": {"temperature_K": 600}, "method": {"name": "the phonons' Boltzmann equation with three-phonon, four-phonon and isotope scattering, and wave-like tunnelling between branches, on forces from r²SCAN", "program": "The DFT code, phono3py 4.13 and FourPhonon 1.3, with our own scripts for the force constants", "known_error": "In our test of r²SCAN near 300 K on 44 crystals that are bonded in three dimensions, it lay typically 13% above single crystals' measured values and 50% above polycrystals', and one in ten was off by a factor of 2."}, "notes": ["The conductivity is a mean over directions, for the perfect lattice as it is at 0 K, whether or not that survives to this temperature.", "The force constants were fitted to the forces in 62 randomly displaced supercells, with Born charges found by perturbation theory with r²SCAN.", "The strongest bonds set the cubic forces' share, which says little of a loosely held atom.", "The carriers' medians are weighted by the heat that each mode carries, and that of the free path needn't be the product of the other two. These medians follow whichever modes still carry the heat, so more scattering can raise them.", "Branches are counted from the lowest at each wavevector.", "The phonons' mesh has 729 wavevectors, and a listed mode's share of the heat is that of all its equivalent wavevectors together. The modes nearest Γ also stand for the longer waves that the mesh misses, so their shares, and those of the lowest frequencies, depend on the mesh.", "Tunnelling between branches is in the conductivity, and is left out of the shares of the heat and of the medians. Tunnelling isn't calculated again for any figure in grains, with one isotope or without four-phonon scattering.", "The grains' walls are taken to scatter every phonon.", "Wavevectors q are in the reciprocal axes of the conventional cell.", "The remaining notes are on the crystal's structure and ground state.", "The gap in r²SCAN is typically 20 to 30% too narrow, by our tests."], "values": {"conductivity_W_per_m_K": 18, "isotopically_pure_conductivity_W_per_m_K": 18, "conductivity_in_100_nm_grains_W_per_m_K": 14, "lattice_thermal_diffusivity_mm2_per_s": 4.5, "isochoric_heat_capacity_MJ_per_m3_K": 3.99, "heat_carriers": {"median_free_path_nm": 14, "median_speed_km_per_s": 4.5, "median_lifetime_ps": 3.5, "percent_of_heat_capacity_that_carries_half_the_heat": 3.1}, "frequency_below_which_heat_is_carried_cm-1": {"50%": 173, "90%": 350}, "percent_of_heat_by_frequency_cm-1": {"0 to 50": 7, "50 to 100": 18, "100 to 150": 15, "150 to 200": 18, "200 to 250": 11, "250 to 300": 12, "300 to 350": 8, "350 to 400": 6, "over 400": 4}, "percent_of_heat_by_branch": {"1": 20, "2": 22, "3": 18, "4": 5, "5": 2, "6": 2, "7 to 36": 31}, "modes_that_carry_the_most_heat": [{"branch": 1, "at": "q = (1/9, 1/9, 0)", "equivalent_wavevectors": 12, "frequency_cm-1": 57, "speed_km_per_s": 5.3, "lifetime_ps": 23, "percent_of_heat": 3.7}, {"branch": 2, "at": "q = (1/9, 0, 0)", "equivalent_wavevectors": 6, "frequency_cm-1": 40, "speed_km_per_s": 5.2, "lifetime_ps": 40, "percent_of_heat": 3.6}, {"branch": 3, "at": "q = (1/9, 1/9, 0)", "equivalent_wavevectors": 12, "frequency_cm-1": 96, "speed_km_per_s": 8.6, "lifetime_ps": 8.2, "percent_of_heat": 3.5}, {"branch": 1, "at": "q = (1/9, 0, 0)", "equivalent_wavevectors": 6, "frequency_cm-1": 40, "speed_km_per_s": 5.2, "lifetime_ps": 37, "percent_of_heat": 3.4}, {"branch": 3, "at": "q = (2/9, 1/9, 1/9)", "equivalent_wavevectors": 24, "frequency_cm-1": 164, "speed_km_per_s": 8.2, "lifetime_ps": 4.6, "percent_of_heat": 2.6}, {"branch": 3, "at": "q = (1/9, 1/9, 1/9)", "equivalent_wavevectors": 8, "frequency_cm-1": 118, "speed_km_per_s": 8.7, "lifetime_ps": 8.8, "percent_of_heat": 2.3}, {"branch": 3, "at": "q = (2/9, 2/9, 1/9)", "equivalent_wavevectors": 24, "frequency_cm-1": 198, "speed_km_per_s": 7.7, "lifetime_ps": 3.9, "percent_of_heat": 1.8}, {"branch": 3, "at": "q = (1/9, 0, 0)", "equivalent_wavevectors": 6, "frequency_cm-1": 69, "speed_km_per_s": 8.9, "lifetime_ps": 6.9, "percent_of_heat": 1.8}], "heat_capacity_weighted_anharmonic_linewidth_percent_of_frequency": 2.6, "cubic_forces_at_classical_thermal_displacements_percent_of_harmonic": 27, "four_phonon_percent_of_heat_carrying_phonons_scattering": 15, "tunnelling_percent_of_conductivity": 6}, "structure": {"cell": {"a": 4.834}, "sites": [["Mg", "4a", 0, 0, 0], ["O", "8c", 0.4112, 0.4112, 0.4112]], "relaxed_in": "r²SCAN", "starting_structure": "a calculated one from the Materials Project"}, "ground_state": {"method": "r²SCAN", "program": "dft", "energy_above_hull_meV_per_atom": 121, "magnetic_order": "none"}, "notes_on_the_results": {"notes": ["The conductivity would be 21% higher without four-phonon scattering, and unchanged in the relaxation-time approximation.", "Our own correction for the longest sound waves, which phono3py's mesh samples poorly, gives 7% of the conductivity.", "A separate calculation of its harmonic spectrum, by frozen waves, found no imaginary mode at its own wavevectors."]}, "run_times": {"this_property": ["Drawing of randomly displaced supercells: 1 s on 4 vCPUs (AMD EPYC).", "r²SCAN single point, 16 runs: from 7 s (36 atoms, 24 k-points) to 12 s (60 atoms, 16 k-points) on 16 vCPUs (AMD EPYC), summing to 2.4 min.", "r²SCAN single point, 50 runs: from 7 s (36 atoms, 9 k-points) to 35 s (48 atoms, 12 k-points) on 4 vCPUs, summing to 13 min.", "r²SCAN DFPT permittivity and Born charges with their ground state (12 atoms, 5×5×5 k-mesh, 5×5×5 k-mesh for the density and further k-points of its own for the field's response): 9 s on 4 vCPUs (AMD EPYC).", "phono3py and FourPhonon, phonon Boltzmann transport with three-phonon scattering and randomly sampled four-phonon processes, after a fit of force constants to given forces (12 atoms, 729 three-phonon q-points): 89 s on 16 vCPUs (AMD EPYC).", "Together these used 1.9 vCPU-hours."]}}